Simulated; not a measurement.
{"formula": "IrAu2Sn6", "space_group": "Immm", "property": "Bader charges", "method": {"name": "r²SCAN, with Bader's analysis of the density", "program": "our DFT code", "known_error": "In our tests on over 100 crystals, our DFT code's and VASP's mean charges of an element differed by 0.01 e in the median, and by about 0.3 e at most, in perchlorates, where our DFT code's match a calculation with all the electrons."}, "notes": ["A Bader charge is not an oxidation state: in a salt it's usually smaller, and in an alloy it also counts how the atoms share the space.", "Our own script averages the atoms' charges, and gives any maximum of the density on a bond between two like atoms of a non-metal or metalloid to those atoms.", "Electrons between the atoms, as in an electride, count as an atom's unless the density has a maximum there.", "The values leave out spin–orbit coupling.", "The remaining notes are on the crystal's structure and ground state.", "r²SCAN puts grey tin, the reference for Sn, about 0.1 eV per atom too far below white tin, the metal (against the real difference in Mehl et al., arXiv:2010.07168). So a metal's formation energy can be about 0.1 eV too high for each Sn atom, as our fit to measured intermetallics also finds, with a wide scatter. That changes its energy above the hull only where elemental Sn is a competing phase."], "values": {"mean_charges_e": {"Ir": -1.29, "Au": -1.01, "Sn": 0.55}, "mean_basin_volumes_Å3": {"Ir": 24.9, "Au": 25.4, "Sn": 23.2}}, "structure": {"cell": {"a": 4.668, "b": 6.639, "c": 13.852}, "sites": [["Ir", "2a", 0, 0, 0], ["Au", "4i", 0, 0, 0.3367], ["Sn", "4h", 0, 0.2656, 0.5], ["Sn", "8l", 0, 0.2452, 0.1622]], "relaxed_in": "r²SCAN", "starting_structure": "a calculated one from the Alexandria database"}, "ground_state": {"method": "r²SCAN", "program": "our DFT code", "energy_above_hull_meV_per_atom": 45, "magnetic_order": "none"}, "run_times": {"this_property": ["Our DFT code, r²SCAN single point with Bader charges (9 atoms, 432 k-points): 33 s on 4 vCPUs (AMD EPYC)."]}}